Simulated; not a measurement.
{"formula": "Ba2CuZnCr2F14", "space_group": "C2/c", "property": "Bader charges", "method": {"name": "r²SCAN+U (U = 3 eV on Cu and 1 eV on Cr), with Bader's analysis of the density", "program": "our DFT code", "known_error": "In our tests on over 100 crystals, our DFT code's and VASP's mean charges of an element differed by 0.01 e in the median, and by about 0.3 e at most, in perchlorates, where our DFT code's match a calculation with all the electrons."}, "notes": ["A Bader charge is not an oxidation state: in a salt it's usually smaller, and in an alloy it also counts how the atoms share the space.", "Our own script averages the atoms' charges, and gives any maximum of the density on a bond between two like atoms of a non-metal or metalloid to those atoms.", "The remaining notes are on the crystal's structure and ground state.", "In our tests on five chlorides and bromides, the gap in r²SCAN with a U was up to 1.5 eV too narrow. We have tested no fluoride, whose gap may be several eV too narrow.", "r²SCAN+U can choose the wrong magnetic order, or give one to a crystal that really has none."], "caution": "The crystal's structure or ground state is in some doubt; see the notes after the results.", "structure": {"cell": {"a": 13.933, "b": 5.177, "c": 14.393, "beta": 91.14}, "sites": [["Ba", "8f", 0.1862, 0.4359, 0.1201], ["Cu", "4a", 0, 0, 0], ["Zn", "4e", 0, 0.9481, 0.25], ["Cr", "8f", 0.1186, 0.4922, 0.3734], ["F", "8f", 0.0053, 0.3873, 0.6629], ["F", "8f", 0.0516, 0.0655, 0.1219], ["F", "8f", 0.0764, 0.3108, 0.4827], ["F", "8f", 0.1111, 0.1989, 0.291], ["F", "8f", 0.1343, 0.2125, 0.9527], ["F", "8f", 0.1694, 0.3034, 0.7759], ["F", "8f", 0.2462, 0.4105, 0.4107]], "relaxed_in": "r²SCAN+U (U = 3 eV on Cu and 1 eV on Cr)", "starting_structure": "a calculated one from the Materials Project"}, "values": {"mean_charges_e": {"Ba": 1.76, "Cu": 1.45, "Zn": 1.55, "Cr": 2.05, "F": -0.76}, "mean_basin_volumes_Å3": {"Ba": 22.8, "Cu": 8.9, "Zn": 9.2, "Cr": 7.4, "F": 12.9}}, "ground_state": {"method": "r²SCAN+U", "program": "our DFT code", "energy_above_hull_meV_per_atom": 16, "magnetic_order": "ferrimagnetic", "kind_of_order_is_decided_in_this_method": false}, "notes_on_the_results": {"notes": ["The remaining notes are on the crystal's structure and ground state.", "The magnetic order is undecided, since the lowest states are too close to rank with confidence."]}, "run_times": {"this_property": ["Our DFT code, r²SCAN+U single point with Bader charges (40 atoms, 80 k-points, spin-polarised): 2.4 min on 16 vCPUs (AMD EPYC)."]}}